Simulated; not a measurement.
{"formula": "CrO3", "space_group": "Ama2", "property": "surface energy and band edges", "of": {"face": "(0 0 1)", "terminations": ["2 O, with Cr at 0.58 Å beneath it as cut", "O, with Cr at 1.56 Å beneath it as cut"]}, "method": {"name": "r²SCAN+rVV10 on a slab", "program": "dft"}, "notes": ["The cut breaks no bond between nearest neighbours.", "The slab's two sides differ, so its energy and stress are their means, and any pair of numbers is in the order of the terminations.", "The slab is bare and stoichiometric. A learned potential (PET-OMat) chose its cut.", "The remaining notes are on the crystal's structure and ground state.", "The gap in r²SCAN+rVV10 is typically 20 to 30% too narrow, by our tests."], "caution": "Some of these results are doubtful; see the notes after them.", "values": {"mean_surface_energy_J_per_m2": null, "ionisation_energy_eV": null, "electron_affinity_eV": null}, "structure": {"cell": {"a": 5.684, "b": 8.253, "c": 4.683}, "sites": [["Cr", "4b", 0.25, 0.1033, 0], ["O", "4a", 0, 0, 0.1158], ["O", "4b", 0.25, 0.1192, 0.6679], ["O", "4b", 0.25, 0.2778, 0.1313]], "relaxed_in": "r²SCAN+rVV10", "starting_structure": "a calculated one from the Materials Project", "slab": {"atoms": 64, "thickness_A": 18.7, "surface_cell": {"a": 5.68, "b": 8.25, "gamma": 90.0}}}, "ground_state": {"method": "r²SCAN+rVV10", "program": "dft", "energy_above_hull_meV_per_atom": 43, "magnetic_order": "none"}, "notes_on_the_results": {"notes": ["As cut, the slab has an electric field inside, from a polar cut or from charge that passes between its sides, and it wasn't relaxed. Another termination of this face needn't have one. Such a field tilts a slab's levels, and makes its energy depend on its thickness. So its figures are unreliable, and none is given as a value."], "on_the_method": {"known_error": "None applies, since it gives no value."}}, "run_times": {"this_property": ["The learned potential PET-OMat, first guess at the structure, which DFT may not use (8 atoms): 11 s on 4 vCPUs (AMD EPYC).", "The learned potential PET-OMat, screening and relaxations of candidate slabs, 5 runs (at most 128 atoms): from 91 s (1 face) to 7.4 min (12 faces) on 16 vCPUs (Intel Xeon), summing to 15 min.", "r²SCAN+rVV10 single point, 7 runs (cell with vacuum): from 11 s (48 atoms, 6 k-points) to 37 s (64 atoms, 15 k-points) on 16 vCPUs (AMD EPYC), summing to 3.1 min.", "r²SCAN+rVV10 single point, 7 runs: from 9 s (8 atoms, 132 k-points) to 36 s (24 atoms, 20 k-points, cell with vacuum) on 4 vCPUs (AMD EPYC), summing to 2.1 min.", "r²SCAN+rVV10 relaxation in a fixed cell, 4 runs (cell with vacuum): from 15 s (24 atoms, 12 k-points, 5 steps) to 50 s (64 atoms, 8 k-points, 7 steps) on 16 vCPUs (AMD EPYC), summing to 2.3 min.", "r²SCAN+rVV10 single point with band energies, 2 runs (cell with vacuum): 46 s (40 atoms, 20 k-points, bands at 28 k-points) and 86 s (64 atoms, 15 k-points, bands at 29 k-points) on 16 vCPUs (AMD EPYC).", "r²SCAN+rVV10 single point with band energies (8 atoms, 90 k-points, bands at 1 k-point): 9 s on 4 vCPUs (AMD EPYC).", "HSE06 single point with band energies (8 atoms, 90 k-points, bands at 2 k-points): 15 s on 16 vCPUs (AMD EPYC).", "HSE06 single point, 2 runs (cell with vacuum): 1.9 min (24 atoms, 9 k-points) and 19 min (48 atoms, 6 k-points) on 16 vCPUs (AMD EPYC).", "Together these used 12 vCPU-hours.", "These runs were for 5 cuts of its faces together."]}}